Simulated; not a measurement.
{"formula": "K3Ag2SnCl9", "space_group": "P-3m1", "property": "relaxed structure and formation energy", "method": {"name": "r²SCAN+rVV10", "program": "dft"}, "notes": ["A learned potential took the relaxation's first steps, and DFT finished it. No distortion of lower symmetry was looked for, except any that an order of spins or orbitals brings, so the crystal may be unstable against one.", "The hull is built from a list of measured and predicted phases of these elements, in the same method. Most of those were relaxed by a learned potential and then loosely by DFT, which in a few left the potential's cell as it was.", "In our tests the cohesive energies of 22 transition metals missed by 0.4 eV per atom on average, and a compound carries its elements' errors in proportion.", "A label such as K1 counts that element's sites, in the structure's order.", "The formation energy is relative to bcc K, fcc Ag, grey Sn and Cl₂ molecules.", "Our list of phases has no other structure of this formula, so none was compared.", "r²SCAN+rVV10 puts Cu's and Ag's filled d levels too high, so such a compound's gap is typically 1 to 2 eV too narrow, and can close."], "caution": "Some of these results are doubtful; see the notes after them.", "structure": {"cell": {"a": 7.283, "c": 8.987}, "sites": [["K", "1a", 0, 0, 0], ["K", "2d", "1/3", "2/3", 0.2656], ["Ag", "2d", "1/3", "2/3", 0.8335], ["Sn", "1b", 0, 0, 0.5], ["Cl", "3e", 0.5, 0, 0], ["Cl", "6i", 0.1591, 0.8409, 0.6601]], "relaxed_in": "r²SCAN+rVV10", "before_relaxation": {"source": "a calculated one from the Alexandria database", "space_group": "P-3m1", "cell": {"a": 7.453, "c": 9.148}, "sites": [["K", "1a", 0, 0, 0], ["K", "2d", "1/3", "2/3", 0.2606], ["Ag", "2d", "1/3", "2/3", 0.8356], ["Sn", "1b", 0, 0, 0.5], ["Cl", "3e", 0.5, 0, 0], ["Cl", "6i", 0.1575, 0.8425, 0.6601]]}}, "values": {"formation_energy_eV_per_atom": -1.491, "energy_above_hull_meV_per_atom": 70, "cohesive_energy_eV_per_atom": 3.12, "band_gap_eV": 0.0, "states_at_fermi_level_per_eV_per_atom": 0.03, "unenhanced_sommerfeld_coefficient_mJ_per_K2_per_mol_of_atoms": 0.07, "density_g_per_cm3": 3.1, "volume_Å3_per_atom": 27.52, "magnetic_order": "none", "formation_energy_with_spin_orbit_eV_per_atom": -1.489, "band_gap_with_spin_orbit_eV": 0.0, "states_at_fermi_level_with_spin_orbit_per_eV_per_atom": null, "dimensions_of_bonding": 3, "is_polar": false, "nearest_neighbours_Å": {"Sn–Cl": 2.47, "Ag–Cl": 2.58, "K–Cl": 3.18}, "neighbours": {"K1": "12 Cl (6 at 3.64 and 6 at 3.66 Å) [KCl₁₂ cuboctahedron]", "K2": "9 Cl (3 at 3.18 and 6 at 3.70 Å) [3 more Cl at 4.17 Å]", "Ag": "6 Cl (3 at 2.58 and 3 at 2.69 Å) [AgCl₆ octahedron]", "Sn": "6 Cl at 2.47 Å [SnCl₆ octahedron]", "Cl1": "2 Ag at 2.58 Å (180° apart) and 4 K (2 at 3.18 and 2 at 3.64 Å)", "Cl2": "1 Sn at 2.47 Å, 1 Ag at 2.69 Å (Sn–Cl–Ag 180°) and 3 K (1 at 3.66 and 2 at 3.70 Å)"}, "shortest_distances_of_other_pairs_Å": {"K–Ag": 3.88}, "lowest_mixture_of_other_formulas": [{"formula": "K2SnCl6", "space_group": "P2_1/c", "share_of_atoms": 0.6, "formation_energy_eV_per_atom": -1.794, "structure_is_from": "the Materials Project"}, {"formula": "AgCl", "space_group": "Fm-3m", "share_of_atoms": 0.267, "formation_energy_eV_per_atom": -0.673, "structure_is_from": "the Materials Project"}, {"formula": "KCl", "space_group": "Fm-3m", "share_of_atoms": 0.133, "formation_energy_eV_per_atom": -2.288, "structure_is_from": "the Materials Project"}], "energy_above_that_mixture_meV_per_atom": 70}, "notes_on_the_results": {"notes": ["The values with spin–orbit coupling rest on a further run, with no atom moved. All the others leave it out. The states vary steeply with energy near the Fermi level, so their average can be far from the density at that level itself.", "The states at the Fermi level are averaged over about 0.1 eV. Its bands overlap so little that this average may be what gives it most of them, so they and the Sommerfeld coefficient are only rough.", "Through its 6 Cl, Ag shares corners with 3 Ag (Ag–Cl–Ag 180°) and 3 Sn. Through its 6 Cl, Sn shares corners with 6 Ag. That count leaves out K.", "No lower state came from starting with parallel or opposed spins.", "Any gap is under 0.05 eV, as the valence and conduction bands touch or nearly do. They are at most 0.01 eV apart.", "With spin–orbit coupling it has no gap, as the valence and conduction bands touch. Without it there is none, as they touch."], "on_the_method": {"known_error": "On compounds with a large volume per atom in our tests, it missed measured formation enthalpies by 0.06 eV per atom and volumes by 1.7% on average. Its competing phases and elements may have used any of our builds. Put on one zero, their energies agreed within 0.13 meV per atom in nine of ten, but about one magnetic run in fifty ended in another state."}}, "run_times": {"relaxation_and_ground_state": ["The learned potential PET-MAD, first guess at the structure, which DFT may not use (15 atoms): 7 s on 4 vCPUs (AMD EPYC).", "r²SCAN+rVV10 single point, 2 runs (15 atoms): 12 s (4×4×4 k-mesh, light settings) and 27 s (18 k-points, spin-polarised) on 4 vCPUs (Intel Xeon).", "r²SCAN+rVV10 single point, 7 runs (spin-polarised, light settings): from 8 s to 15 s (both of those: 30 atoms, 32 k-points) on 16 vCPUs (Intel Xeon), summing to 82 s.", "r²SCAN+rVV10 relaxation, 2 runs (15 atoms): 11 s (100 k-points, 7 steps) and 24 s (288 k-points, 2 steps) on 16 vCPUs (Intel Xeon).", "r²SCAN+rVV10 single point with band energies, 3 runs (15 atoms, 144 k-points): from 11 s (bands at 74 k-points) to 39 s (bands at 231 k-points) on 16 vCPUs (Intel Xeon), summing to 64 s.", "r²SCAN+rVV10 single point with density of states (15 atoms, 4×4×4 k-mesh, 8×8×8 k-mesh for the density of states): 30 s on 16 vCPUs (Intel Xeon).", "r²SCAN+rVV10+SOC single point with density of states (15 atoms, 4×4×4 k-mesh, 8×8×8 k-mesh for the density of states): 25 s on 16 vCPUs (Intel Xeon).", "r²SCAN+rVV10+SOC single point with band energies (15 atoms, 4×4×4 k-mesh, bands at 9 k-points): 25 s on 16 vCPUs (Intel Xeon).", "Together these used 73 vCPU-minutes."]}}